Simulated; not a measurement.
{"formula": "Y4RhPd2", "space_group": "R-3m", "property": "Bader charges", "method": {"name": "r²SCAN, with Bader's analysis of the density", "program": "our DFT code", "known_error": "In our tests on over 100 crystals, our DFT code's and VASP's mean charges of an element differed by 0.01 e in the median, and by about 0.3 e at most, in perchlorates, where our DFT code's match a calculation with all the electrons."}, "notes": ["A Bader charge is not an oxidation state: in a salt it's usually smaller, and in an alloy it also counts how the atoms share the space.", "Our own script averages the atoms' charges, and gives any maximum of the density on a bond between two like atoms of a non-metal or metalloid to those atoms.", "Electrons between the atoms, as in an electride, count as an atom's unless the density has a maximum there."], "values": {"mean_charges_e": {"Y": 1.55, "Rh": -1.89, "Pd": -2.16}, "mean_basin_volumes_Å3": {"Y": 17.3, "Rh": 27.2, "Pd": 34.4}}, "structure": {"cell": {"a": 4.867, "c": 24.181}, "sites": [["Y", "6c", 0, 0, 0.1233], ["Y", "6c", 0, 0, 0.3739], ["Rh", "3a", 0, 0, 0], ["Pd", "6c", 0, 0, 0.2502]], "relaxed_in": "r²SCAN", "starting_structure": "a calculated one from the Alexandria database"}, "ground_state": {"method": "r²SCAN", "program": "our DFT code", "energy_above_hull_meV_per_atom": 70, "magnetic_order": "none"}, "run_times": {"this_property": ["Our DFT code, r²SCAN single point with Bader charges (7 atoms, 500 k-points): 32 s on 4 vCPUs (Intel Xeon)."]}}